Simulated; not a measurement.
{"formula": "Cr2Ir3B5", "space_group": "Imm2", "property": "magnetic ground state among collinear orders", "method": {"name": "r²SCAN", "program": "our DFT code", "known_error": "On metals of V to Ni other than oxides and halides in our tests, it told rightly whether a magnet has a net moment or is an antiferromagnet in 82 of 96, made strong magnets' net moments 14% too large on average, and gave moments to 13 of 22 that have no magnetic order. Its competing phases and elements may have used any of our builds. Put on one zero, their energies agreed within 0.13 meV per atom in nine of ten, but about one magnetic run in fifty ended in another state."}, "notes": ["The moments are spins alone, and a site's is that within a sphere whose radius is about 0.4 of its atom's shortest bond.", "The values with spin–orbit coupling rest on a further run, with no atom moved and the spins started along c. All the others leave it out.", "r²SCAN puts the magnetic metals Cr, Fe and Co too low in energy beside many of their compounds, so one that has been made can seem unstable, most of all where that element is among its competing phases.", "Plain r²SCAN's moments in the antiferromagnetic metals that we tested were about right where the measured ones are large, but 1 to 2 μB too high where those are about 2 μB or less. Plain r²SCAN also gives moments, small or large, to many metals that have no magnetic order."], "caution": "Some of these results are doubtful; see the notes after them.", "values": {"magnetic_order": "antiferromagnetic", "kind_of_order_is_decided_in_this_method": true, "net_moment_μB_per_formula_unit": 0.0, "site_moments_μB": {"Cr": [1.32, -1.32]}, "with_spin_orbit": {"sizes_of_spin_moments_μB": {"Cr": 1.31}}, "without_it_on_the_same_k_points": {"sizes_of_spin_moments_μB": {"Cr": 1.31}}, "list_of_orders": [{"order": "the ground state's order (spins opposed in all of the Cr–Cr pairs at 2.84 Å, half at 3.94 Å, all at 4.57 Å and none at 4.75 Å)", "energy_meV_per_magnetic_atom": -77}, {"order": "spins opposed in all of the Cr–Cr pairs at 2.84 Å, half at 3.94 Å, none at 4.57 Å and none at 4.75 Å", "energy_meV_per_magnetic_atom": -70}, {"order": "spins opposed in all of the Cr–Cr pairs at 2.84 Å, half at 3.94 Å, none at 4.57 Å and all at 4.75 Å", "energy_meV_per_magnetic_atom": -64}, {"order": "spins opposed in all of the Cr–Cr pairs at 2.84 Å, half at 3.94 Å, all at 4.57 Å and all at 4.75 Å", "energy_meV_per_magnetic_atom": -61}, {"order": "parallel spins (0.8 μB on Cr)", "energy_meV_per_magnetic_atom": 0}]}, "structure": {"cell": {"a": 2.848, "b": 15.294, "c": 4.577}, "sites": [["Cr", "4d", 0, 0.3454, 0], ["Ir", "2a", 0, 0, 0.4876], ["Ir", "4d", 0, 0.0943, -0.0028], ["B", "2b", 0, 0.5, 0.3322], ["B", "4d", 0, 0.2197, 0.2007], ["B", "4d", 0, 0.221, 0.7997]], "relaxed_in": "r²SCAN", "starting_structure": "a guess, made by putting other elements into another crystal's structure, and relaxing or resizing it with learned potentials"}, "ground_state": {"method": "r²SCAN", "program": "our DFT code", "energy_above_hull_meV_per_atom": 42}, "repeats": [{"of": "relaxation and ground state", "report": ["VASP relaxed Cr₂Ir₃B₅ again in r²SCAN, from our DFT code's structure but with its own starting spins, with VASP's own PAW files and energies of the elements. Our DFT code's values are in brackets.", "It has space group Imm2, with a = 2.848 Å (2.848 Å), b = 15.296 Å (15.294 Å), c = 4.578 Å (4.577 Å), and no atom shifted by more than 0.001 Å within the cell.", "Formation energy: −0.285 eV per atom (−0.283).", "Volume: 9.97 Å³ per atom (9.97).", "Gap: 0.00 eV (0.00).", "Net moment: 0.00 μB per formula unit (0.00).", "Largest site moment: 1.33 μB (1.32).", "Magnetism: antiferromagnetic, with no net moment. Spins are opposed in all of the Cr–Cr pairs at 2.85 Å and in half at 3.97 Å. The spins form alternating (101) layers, 2.4 Å apart. The moments within atomic spheres, whose radii are about 0.4 of each atom's shortest bond and so grow with it, are Cr ±1.33 μB.", "This is the lowest state found from 17 collinear starts. On the structure relaxed from parallel spins, rougher runs with fewer k-points give the states these energies in meV per Cr, by the share of Cr–Cr pairs that are opposed: this order (all at 2.84 Å, half at 3.94 Å, all at 4.57 Å and none at 4.75 Å), −79; all at 2.84 Å, half at 3.94 Å, none at 4.57 Å and none at 4.75 Å, −68; all at 2.84 Å, half at 3.94 Å, none at 4.57 Å and all at 4.75 Å, −65; all at 2.84 Å, half at 3.94 Å, all at 4.57 Å and all at 4.75 Å, −62; parallel (0.8 μB on Cr), 0. With each relaxed and with the full k-points, this state lies 89 meV per Cr below parallel spins. The list leaves out further states, from −6.8 up.", "This order strains the crystal by up to 0.2%, which is averaged out in the structure above."], "run_times": {"this_calculation": ["VASP, r²SCAN single point, 9 runs (light settings): from 2.1 min (10 atoms, 48 k-points, spin-polarised) to 31 min (20 atoms, 96 k-points, spin-polarised) on 4 vCPUs (AMD EPYC), summing to 75 min.", "VASP, r²SCAN single point, 19 runs (spin-polarised): from 2.4 min (10 atoms, 288 k-points, light settings) to 54 min (10 atoms, 480 k-points) on 16 vCPUs, summing to 4.9 h.", "The learned potential PET-OMat, finite-difference Hessian to precondition DFT's relaxation, 9 runs: from 8 s (10 atoms) to 13 s (20 atoms) on 4 vCPUs, summing to 91 s.", "VASP, r²SCAN relaxation, 5 runs (spin-polarised): from 6.5 min (10 atoms, 192 k-points, 3 steps) to 33 min (10 atoms, 480 k-points, 2 steps) on 16 vCPUs (AMD EPYC), summing to 2.0 h.", "VASP, r²SCAN relaxation, 4 runs (20 atoms, spin-polarised): from 15 min (120 k-points, 3 steps) to 39 min (100 k-points, 6 steps) on 32 vCPUs (AMD EPYC), summing to 1.7 h.", "VASP, r²SCAN single point with band energies (20 atoms, 240 k-points, bands at 181 k-points, spin-polarised): 27 min on 32 vCPUs (AMD EPYC).", "Together these used 186 vCPU-hours."]}}], "notes_on_the_results": {"notes": ["By their coarse meshes of k-points, the list's energies can be several meV off.", "Spins are opposed in all of the Cr–Cr pairs at 2.85 Å and in half at 3.97 Å. The spins form alternating (101) layers, 2.4 Å apart.", "This is the lowest state found from 18 collinear starts. The list's distances and energies, per Cr, are from rougher runs with fewer k-points, on the structure relaxed from parallel spins. With the two compared states relaxed and with the full k-points, this state lies 90 meV per Cr below parallel spins. The list leaves out further states, from −5.6 up.", "In its magnetic order, a distortion strains the crystal by up to 0.2%, which is averaged out in the structure that is given."]}}